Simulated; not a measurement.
{"formula": "MnRhBi3", "space_group": "Cmmm", "property": "phonon-limited electrical resistivity", "method": {"name": "Harmonic phonons and their coupling to each spin's electrons by linear response in PBEsol, without spin–orbit coupling, and then the Boltzmann equation with the spins held in the ground state's order, whose result our own script scales to the converged plasma energies", "program": "dft", "known_error": "It leaves out magnons and disorder of the spins, and in our tests it gave 0.24 to 0.79 times the measured resistivities of seven magnets that are ordered at 300 K, and Fe's current a polarisation of 21%, against 77% measured in a film (arXiv:2412.20531)."}, "notes": ["The mesh of phonons stands for a supercell 12 Å wide.", "The resistivity that is given without an axis is the inverse of the conductivity's mean over directions, any mean free path is a mean too, and each plasma energy a root mean square.", "Magnons and disorder of the spins are left out. They add to the resistivity and mix the two spins' currents, the more so the nearer the ordering temperature is, which isn't calculated here. Spin–orbit coupling, which mixes the spins, is left out too, and may matter with Bi.", "A magnet's phonons are interpolated plainly, with no correction from the mesh for the Fermi surface, which can put λ a fifth or more off.", "These numbers are for spins that are held in order, which can itself make directions differ. If the real crystal orders only below 300 K, or not at all, then at 300 K its current isn't polarised, and any disordered moments may scatter more than the phonons do.", "It's in PBEsol since we don't run r²SCAN's linear response on magnets.", "The remaining notes are on the crystal's structure and ground state.", "r²SCAN+rVV10 can give a metal moments that are too large, or that the real one lacks, and can choose the wrong order."], "caution": "The crystal's structure or ground state is in some doubt; see the notes after the results.", "structure": {"cell": {"a": 8.857, "b": 13.764, "c": 4.106}, "sites": [["Mn", "2a", 0, 0, 0], ["Mn", "2c", 0.5, 0, 0.5], ["Rh", "4g", 0.3011, 0, 0], ["Bi", "4i", 0, 0.3412, 0], ["Bi", "8q", 0.1918, 0.1219, 0.5]], "relaxed_in": "r²SCAN+rVV10", "starting_structure": "a calculated one from the Open Quantum Materials Database"}, "values": {"resistivity_300K_microohm_cm": 96, "resistivity_by_axis_300K_microohm_cm": {"a": 72, "b": 100, "c": 130}, "current_weighted_mean_free_path_300K_nm": 4.5, "size_of_the_currents_spin_polarisation_percent": 0, "carriers_by_spin": {"each": {"plasma_energy_eV": 1.8, "states_at_fermi_level_per_eV_per_atom": 0.22, "electron_phonon_coupling_lambda": 0.54, "transport_electron_phonon_coupling": 0.53}}}, "ground_state": {"method": "r²SCAN+rVV10", "program": "dft", "energy_above_hull_meV_per_atom": 22, "magnetic_order": "antiferromagnetic"}, "notes_on_the_results": {"notes": ["The values aren't for the structure given, but for the one to which it relaxes again in PBEsol without dispersion forces, where its volume is 4.1% smaller and its cell's proportions change by 4%. The moments within its atoms' spheres are 11% below the ground state's.", "The two spins conduct alike along every direction, so the current isn't polarised.", "Any mean free path isn't scaled to the converged plasma energies, and its convergence wasn't checked. With an eighth of the points on the mesh for the Fermi surface, the resistivity differs by up to 3%. For any spin that carries much of the current, the full mesh's density of states is within 3% of the converged one. The phonons' own mesh wasn't refined. At q = (0, 0, 0.25), q = (0, 1, 0.25) and q = (0.5, 0.5, 0) in the reciprocal axes of the cell that is given, where a distortion would double the magnetic cell, the phonons are merely interpolated, so an instability there could be missed.", "The remaining notes are on the crystal's structure and ground state.", "In its magnetic order, a distortion shifts atoms by up to 0.03 Å, which is averaged out in the structure that is given."]}, "run_times": {"this_property": ["PBEsol single point (20 atoms, 3×3×3 k-mesh, spin-polarised): 23 s on 4 vCPUs (AMD EPYC).", "PBEsol relaxation, 2 runs (20 atoms, spin-polarised): 35 s (180 k-points, 3 steps) and 62 s (72 k-points, 8 steps) on 16 vCPUs (AMD EPYC).", "PBEsol DFPT electron–phonon coupling with its ground state and Boltzmann resistivity (20 atoms, 108 k-points, 4-point q-mesh, 2,048-point fine k- and q-mesh, spin-polarised): 9.8 h on 60 vCPUs (Intel Xeon).", "Together these used 587 vCPU-hours."]}}